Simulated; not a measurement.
{"formula": "HoAu2", "space_group": "I4/mmm", "property": "relaxed structure and ground state", "method": {"name": "LDA", "program": "our DFT code", "in_general": "The crystal is relaxed with density functional theory in our DFT code, a plane-wave PAW code, using LDA, the local density approximation, with spin. DFT starts from a learned potential's guess (PET-MAD or PET-OMat) where that lies near the starting structure, and from the starting structure too where the guess goes far. A few collinear magnetic orders are tried wherever a moment survives, and the relaxation keeps the starting symmetry unless such an order lowers it. All this is at 0 K, for perfectly ordered crystals, without zero-point energy, spin–orbit coupling, a Hubbard U or long-range dispersion forces.", "caveats": ["Holding 4f in the core can leave false steps in formation energy against La and Lu, which keep it in the valence. We haven't measured them in LDA. A frozen 4f shell overstates the lanthanides' contraction. In our r²SCAN tests against measured cells, insulators' volumes were typically 2% too large with Pr or Nd and 1 to 2% too small with Dy to Tm, against 0.5% too large with Y, La or Lu.", "Its PAW files were made for PBE, and in tests two programs' LDA formation energies typically differed by 0.01 eV per atom, and by 0.02 in oxides.", "Our PAW files hold the 4f electrons of Ho in the core, as those of a trivalent ion, so its 4f moments and levels are left out unless a method treats that shell by name."]}, "notes": ["Ho is calculated as trivalent, with its 4f electrons held in the core, so their moment and levels are left out. Its PAW file is pslibrary's, regenerated by Quantum ESPRESSO 7.5's atomic code with an added f projector that was set by agreement with VASP.", "Holding 4f in the core can leave false steps in formation energy against La and Lu, which keep it in the valence. We haven't measured them in LDA. A frozen 4f shell overstates the lanthanides' contraction. In our r²SCAN tests against measured cells, insulators' volumes were typically 2% too large with Pr or Nd and 1 to 2% too small with Dy to Tm, against 0.5% too large with Y, La or Lu."], "structure": {"cell": {"a": 3.624, "c": 8.799}, "sites": [["Ho", "2a", 0, 0, 0], ["Au", "4e", 0, 0, 0.3341]], "relaxed_in": "LDA", "starting_structure": "a measured one from the Crystallography Open Database", "before_relaxation": {"space_group": "I4/mmm", "cell": {"a": 3.677, "c": 8.94}, "sites": [["Ho", "2a", 0, 0, 0], ["Au", "4e", 0, 0, 0.333]]}}, "values": {"volume_Å3_per_atom": 19.26, "density_g_per_cm3": 16.06, "formation_energy_eV_per_atom": -0.926, "band_gap_eV": 0.0, "magnetic_order_without_4f_moments": "none"}, "measured": ["Measured at an unlisted temperature: a = 3.677 Å and c = 8.940 Å (Atoji, The Journal of Chemical Physics, 1972; COD 1510419). The relaxed volume is 4.4% smaller. In the measured cell, the relaxed fractional coordinates put every atom within 0.01 Å of its measured place."], "notes_on_the_results": {"notes": ["Relaxed HoAu₂: space group I4/mmm, 3 atoms in the primitive cell, 19.26 Å³ per atom, 16.06 g/cm³", "Neighbours: Ho has 10 Au (2 at 2.94 and 8 at 2.95 Å) and 4 Ho at 3.62 Å. Au has 5 Au (1 at 2.92 and 4 at 2.96 Å) and 5 Ho (1 at 2.94 and 4 at 2.95 Å).", "Formation energy: −0.926 eV per atom, from hcp Ho (space group P6_3/mmc) and fcc Au (space group Fm-3m).", "Magnetism: no moments. No lower state came from starting with parallel spins. Ho's 4f moment is left out, since its 4f electrons are held in the core.", "Band gap (LDA): none, so it is a metal. The density of states at the Fermi level, averaged over about 0.1 eV, is 0.34 per eV per atom."]}, "run_times": {"this_calculation": ["Our DFT code, LDA single point, 4 runs (3 atoms): from 1 s (576 k-points, light settings) to 3 s (576 k-points, spin-polarised, light settings) on 4 vCPUs (AMD EPYC), summing to 8 s.", "Our DFT code, LDA relaxation, 2 runs (3 atoms): 7 s (600 k-points, 6 steps) and 27 s (3,888 k-points, 7 steps) on 4 vCPUs (AMD EPYC).", "Our DFT code, LDA single point with band energies (3 atoms, 864 k-points, bands at 336 k-points): 4 s on 4 vCPUs (AMD EPYC).", "Together these used 3.1 vCPU-minutes."]}}